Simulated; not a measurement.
{"formula": "Cs2BaTlSb2", "space_group": "Pmc2_1", "property": "relaxed structure and formation energy", "method": {"name": "r²SCAN+rVV10", "program": "dft"}, "notes": ["The values with spin–orbit coupling rest on a further run, with no atom moved. All the others leave it out.", "The hull is built from a list of measured and predicted phases of these elements, in the same method. Most of those were relaxed by a learned potential and then loosely by DFT, which in a few left the potential's cell as it was.", "Without spin–orbit coupling, which lowers free atoms of Tl, Pb, Bi and Po, the cohesive energy is too high.", "The states at the Fermi level are averaged over about 0.1 eV.", "A label such as Cs1 counts that element's sites, in the structure's order.", "The formation energy is relative to bcc Cs, bcc Ba, hcp Tl and rhombohedral Sb.", "Our list of phases has no other structure of this formula, so none was compared."], "caution": "Some of these results are doubtful; see the notes after them.", "values": {"formation_energy_eV_per_atom": -0.724, "energy_above_hull_meV_per_atom": 18, "cohesive_energy_eV_per_atom": 2.68, "band_gap_eV": 0.0, "states_at_fermi_level_per_eV_per_atom": 0.21, "unenhanced_sommerfeld_coefficient_mJ_per_K2_per_mol_of_atoms": 0.5, "density_g_per_cm3": 5.79, "volume_Å3_per_atom": 40.67, "magnetic_order": "none", "formation_energy_with_spin_orbit_eV_per_atom": -0.726, "band_gap_with_spin_orbit_eV": 0.0, "states_at_fermi_level_with_spin_orbit_per_eV_per_atom": 0.23, "dimensions_of_bonding": 3, "is_polar": true, "nearest_neighbours_Å": {"Tl–Sb": 3.1, "Ba–Sb": 3.51, "Cs–Sb": 3.69}, "neighbours": {"Cs1": "4 Sb (1 at 3.69, 2 at 3.71 and 1 at 3.84 Å), 4 Cs (2 at 3.92 and 2 at 3.99 Å) and 2 Ba at 4.12 and 4.16 Å", "Cs2": "5 Sb (2 at 3.89, 1 at 4.08 and 2 at 4.48 Å), 2 Tl at 3.90 and 4.18 Å and 6 Cs (2 at 3.92, 2 at 3.99 and 2 at 4.42 Å) [1 more Sb at 5.06 Å]", "Ba": "6 Sb at 3.51 to 3.77 Å, 2 Tl at 3.75 Å, 2 Cs at 4.12 and 4.16 Å and 2 Ba at 4.24 Å", "Tl": "4 Sb (2 at 3.10, 1 at 3.15 and 1 at 3.26 Å), 2 Ba at 3.75 Å and 2 Cs at 3.90 and 4.18 Å", "Sb1": "2 Tl at 3.10 Å (130° apart), 2 Ba at 3.51 and 3.77 Å and 6 Cs (4 at 3.69 to 3.89 and 2 at 4.48 Å) [1 more Cs at 4.80 Å]", "Sb2": "2 Tl at 3.15 and 3.26 Å (122° apart), 4 Ba (2 at 3.68 and 2 at 3.73 Å) and 3 Cs (2 at 3.71 and 1 at 4.08 Å)"}, "lowest_mixture_of_other_formulas": [{"formula": "Cs3Tl3Sb2", "space_group": "Cmcm", "share_of_atoms": 0.367, "formation_energy_eV_per_atom": -0.409, "structure_is_from": "OQMD"}, {"formula": "Ba5Sb4", "space_group": "Cmce", "share_of_atoms": 0.3, "formation_energy_eV_per_atom": -1.316, "structure_is_from": "the Materials Project"}, {"formula": "Cs6TlSb3", "space_group": "P2_1/m", "share_of_atoms": 0.292, "formation_energy_eV_per_atom": -0.585, "structure_is_by_analogy": true}, {"formula": "CsSb", "space_group": "P2_12_12_1", "share_of_atoms": 0.042, "formation_energy_eV_per_atom": -0.621, "structure_is_from": "the Materials Project"}], "energy_above_that_mixture_meV_per_atom": 18}, "structure": {"cell": {"a": 5.639, "b": 10.291, "c": 8.41}, "sites": [["Cs", "2a", 0, 0.157, 0], ["Cs", "2b", 0.5, 0.0657, 0.3038], ["Ba", "2a", 0, 0.474, 0.299], ["Tl", "2b", 0.5, 0.3198, 0.6483], ["Sb", "2a", 0, 0.2123, 0.567], ["Sb", "2b", 0.5, 0.3907, 0.0266]], "relaxed_in": "r²SCAN+rVV10", "before_relaxation": {"source": "a calculated one from the Alexandria database", "space_group": "Pmc2_1", "cell": {"a": 5.342, "b": 10.738, "c": 9.206}, "sites": [["Cs", "2a", 0, 0.1665, 0], ["Cs", "2b", 0.5, 0.0901, 0.3269], ["Ba", "2a", 0, 0.4613, 0.3588], ["Tl", "2b", 0.5, 0.3276, 0.7023], ["Sb", "2a", 0, 0.1978, 0.5983], ["Sb", "2b", 0.5, 0.4058, 0.0759]]}}, "notes_on_the_results": {"notes": ["DFT reaches this structure both by itself and after a learned potential has taken the relaxation's first steps. No distortion of lower symmetry was looked for, except any that an order of spins or orbitals brings, so the crystal may be unstable against one.", "The crystal's relaxation moved far from the starting structure.", "No moments survive from a start with parallel spins.", "Its electrons could fill whole bands, but these overlap the next by at least 1.50 eV."], "on_the_method": {"known_error": "On compounds with a large volume per atom in our tests, it missed measured formation enthalpies by 0.06 eV per atom and volumes by 1.7% on average. Its competing phases and elements may have used any of our builds. Put on one zero, their energies agreed within 0.13 meV per atom in nine of ten, but about one magnetic run in fifty ended in another state."}}, "run_times": {"relaxation_and_ground_state": ["The learned potential PET-MAD, first guess at the structure, which DFT may not use (12 atoms): 11 s on 4 vCPUs (AMD EPYC).", "r²SCAN+rVV10 single point, 3 runs (12 atoms): from 28 s (80 k-points, light settings) to 37 s (24 k-points, spin-polarised) on 4 vCPUs (Intel Xeon), summing to 1.7 min.", "r²SCAN+rVV10 single point (12 atoms, 80 k-points, spin-polarised, light settings): 20 s on 16 vCPUs (Intel Xeon).", "r²SCAN+rVV10 relaxation, 6 runs (12 atoms): from 14 s (45 k-points, 6 steps) to 78 s (72 k-points, 14 steps) on 16 vCPUs, summing to 4.2 min.", "r²SCAN+rVV10 single point with band energies (12 atoms, 96 k-points, bands at 114 k-points): 17 s on 16 vCPUs (AMD EPYC).", "r²SCAN+rVV10 single point with density of states (12 atoms, 54 k-points, 432-point k-mesh for the density of states): 13 s on 16 vCPUs (AMD EPYC).", "r²SCAN+rVV10+SOC single point with density of states (12 atoms, 54 k-points, 432-point k-mesh for the density of states): 2.4 min on 16 vCPUs (Intel Xeon).", "Together these used 2.1 vCPU-hours."]}}